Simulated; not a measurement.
{"title": "On MnCl₂(10-14), one Mn atom takes 1 HCOO in exchange for the surface's halide", "sort": "ligand exchange", "process": "A model of a step in thermal atomic layer etching. Materials and reagents are varied systematically, so this pair needn't be a known or workable etch.", "surface": "MnCl₂(10-14). The reacting atom is one of the top Mn atoms, chosen for its low coordination. It starts with 5 Cl as neighbours, of which no Cl is terminal.", "notation": "Each energy is that of its equation's right side less the left, so it's negative where energy is released. What isn't in square brackets is a gas.", "series": [{"series": "On chlorides, heavier halides and chlorinated surfaces, a metal atom takes 1 HCOO in exchange for the surface's halide", "what_changes": "the surface", "here": "MnCl₂(10-14)"}, {"series": "On the (10-14) face of a dichloride of the CdCl₂ type, a metal atom takes 1 HCOO in exchange for the surface's halide", "what_changes": "the compound", "here": "MnCl₂"}, {"series": "On MnCl₂(10-14), one Mn atom takes 1 of an anionic ligand in exchange for the surface's halide", "what_changes": "the ligand", "here": "HCOO"}, {"series": "On MnCl₂(10-14), one Mn atom takes one HCOO after another", "what_changes": "their number", "here": 1}], "method": {"slab": "The slab was cut from the crystal, at r²SCAN+rVV10's lattice, as a stoichiometric and nonpolar one whose ending the learned potential PET-MAD chose. Both its sides were relaxed in r²SCAN+rVV10 before its lowest atoms were held. Its ions start in high spin, all parallel. The searches for lower electronic states keep that order, and no Hubbard U is used. For this record DFT relaxed all but the 18 held atoms of the slab's 72 (Mn₂₄Cl₄₈), in a periodic cell of 13.15 by 13.15 Å at 66° (1.58 nm²) that is 27.5 Å high.", "dft": "Plane-wave PAW DFT in our DFT code, with a cutoff of 570 eV (around which the plane waves fade out), the Γ point alone, Gaussian smearing of 0.02 eV and a dipole correction. Each gas is one molecule in a box, at the same cutoff. Structures were converged on r²SCAN+rVV10's own forces, to 0.03 eV/Å unless a doubt says otherwise, by our optimiser, in which a learned potential only chooses the next point. Each energy is then a single point with a search for lower electronic states, magnetic ones included. The values in HSE06-D3(BJ), rev-vdW-DF2, RPBE and ωB97M-V are such single points on r²SCAN+rVV10's structures, and not those methods' own minima or saddles. RPBE has no dispersion term, so can put a state that dispersion binds, as it does a large adsorbed molecule, far too high.", "search": "Each changed surface was searched with the potential PET-MAD-S 1.6, learned from r²SCAN without spin, with D3(BJ) added, in 144 to 480 relaxations from random starts, short hot dynamics, ligands placed anew and hops of anions. That potential was shown Mg in place of Mn. The lowest forms were then annealed and ranked again by a second learned potential, for further starts. Only forms in which every ligand is whole and bonded to the reacting atom, and no other metal atom has moved by over 1.6 Å, were counted. Those counts include a deeper search, from new starts and with more moves of anions, for the surface without its Mn atom and 2 Cl. The vacancy was also searched without the limit on moves, which gained 0.1 eV at most. Molecules' shapes and spins were searched with the learned potential OrbMol-v2. DFT relaxed the lowest one or few of each, and its own lowest is given. A lower form may exist.", "crystal": "The bulk crystal is MnCl₂ in the space group R-3m, relaxed in r²SCAN+rVV10, with a 7×7×7 mesh of k-points. It starts as a ferromagnet, and its largest moment in μB ends at 4.6 in HSE06-D3(BJ), 4.6 in RPBE, 4.5 in rev-vdW-DF2, 4.6 in r²SCAN+rVV10 and 4.6 in ωB97M-V."}, "known_errors": ["This sort missed our check against the temperatures at which chlorosilanes and TiCl₄ begin to etch fluoride powders, which tests only an order. Over 17 cases, the energy of an atom's whole removal from one flat face in r²SCAN+rVV10 put 28 of 38 like pairs (74%) in the measured order, where the mark was 75% and chance gives 50%. Those cases rest on seven slabs, and no other ligand or sort of surface was tested.", "A search with twice the effort and another seed led DFT to a form of one of the changed surfaces over 0.1 eV lower in 11 of 46 repeated cases (by up to 1.33 eV). Those repeats were made without any deeper search. On halides, slabs with 1.5 to 2.1 times the atoms changed 12 cases' energies by 0.076 eV on average (2.1% of their mean size), and by at most 0.22. VASP, on the same structures and where it found the same total moments, changed 26 cases' energies by 0.035 eV on average (1.3% of their mean size), and by at most 0.18. A finer k-mesh changed 24 cases' energies by 0.007 eV on average (0.2% of their mean size), and by at most 0.08.", "With two or more ligands on the atom, one search alone can miss a far lower form. ", "Molecules and crystals passed our check of the changes between like cases, against measured or tabulated enthalpies, which include the vibrations that these energies lack. r²SCAN+rVV10's mean errors, with their shares of the enthalpies' mean size, were 0.17 eV (5%) for 19 sublimations of halides, 0.10 eV (9%) for 13 gaseous dimers and adducts, 0.31 eV (33%) for 9 gas reactions that each exchange two to four F for Cl (half of it from InF₃ alone) and 0.33 eV (35%) for 4 reactions that form gaseous acetylacetonates. In the first two groups its values mostly lie above the enthalpies. On r²SCAN+rVV10's structures the four shares were 4, 8, 50 and 52% in HSE06-D3(BJ); 11, 10, 39 and 46% in rev-vdW-DF2; 43, 42, 41 and 53% in RPBE; 4, 5, 35 and 24% in ωB97M-V.", "Energies are electronic ones, extrapolated to no smearing, with no zero-point, thermal or entropy terms and no spin–orbit coupling. They hold for this slab and coverage, and the slab's size wasn't varied for this case.", "These are differences between minima. No barrier was calculated, nor any decomposition of the ligands, and each gas is the one written molecule, though some would condense or form larger ones."], "values": [{"quantity": "energy to take up the last ligand from its acid", "definition": "[the starting surface] + HCOOH → [the surface with 1 HCOO on its Mn atom and 1 Cl fewer] + HCl", "eV": {"r²SCAN+rVV10": 0.12, "HSE06-D3(BJ)": 0.25, "rev-vdW-DF2": 0.18, "RPBE": 0.45, "ωB97M-V": 0.14}, "agreement": "The 4 methods with dispersion agree on the sign, and span 0.13 eV, or 108% of r²SCAN+rVV10's value. RPBE, without dispersion, has the same sign as r²SCAN+rVV10."}, {"quantity": "energy for the atom to leave with its ligands", "definition": "[the surface with 1 HCOO on its Mn atom and 1 Cl fewer] → [the surface without its Mn atom and 2 Cl] + MnCl(HCOO)", "eV": {"r²SCAN+rVV10": 2.9, "HSE06-D3(BJ)": 3.0, "rev-vdW-DF2": 2.38, "RPBE": 0.96, "ωB97M-V": 3.11}, "agreement": "The 4 methods with dispersion agree on the sign, and span 0.73 eV, or 25% of r²SCAN+rVV10's value. RPBE, without dispersion, has the same sign as r²SCAN+rVV10."}, {"quantity": "energy for the atom to leave as its plain halide", "definition": "[the starting surface] → [the surface without its Mn atom and 2 Cl] + MnCl₂", "eV": {"r²SCAN+rVV10": 2.81, "HSE06-D3(BJ)": 3.01, "rev-vdW-DF2": 2.31, "RPBE": 1.07, "ωB97M-V": 3.09}, "agreement": "The 4 methods with dispersion agree on the sign, and span 0.78 eV, or 28% of r²SCAN+rVV10's value. RPBE, without dispersion, has the same sign as r²SCAN+rVV10."}, {"quantity": "energy of the whole removal from this site", "definition": "[the starting surface] + HCOOH → [the surface without its Mn atom and 2 Cl] + MnCl(HCOO) + HCl", "eV": {"r²SCAN+rVV10": 3.02, "HSE06-D3(BJ)": 3.25, "rev-vdW-DF2": 2.56, "RPBE": 1.41, "ωB97M-V": 3.25}, "agreement": "The 4 methods with dispersion agree on the sign, and span 0.69 eV, or 23% of r²SCAN+rVV10's value. RPBE, without dispersion, has the same sign as r²SCAN+rVV10."}, {"quantity": "energy of the whole removal from the bulk crystal", "definition": "[one Mn atom's share of the bulk crystal] + HCOOH → MnCl(HCOO) + HCl", "eV": {"r²SCAN+rVV10": 2.5, "HSE06-D3(BJ)": 2.65, "rev-vdW-DF2": 2.15, "RPBE": 1.2, "ωB97M-V": 2.63}, "agreement": "The 4 methods with dispersion agree on the sign, and span 0.50 eV, or 20% of r²SCAN+rVV10's value. RPBE, without dispersion, has the same sign as r²SCAN+rVV10."}], "states": {"about": "All of these are r²SCAN+rVV10's, unless a key names another method. An atom's number is its place in the cell, and a bonded neighbour is any atom within about 1.3 times the sum of the covalent radii. Atoms' moments are Hirshfeld's. A slab's gap and edges are those of the whole thin slab at its k-points, surface states and underside included, so they aren't the material's own. Where a molecule has no bound empty level, its LUMO is a state of its box. The dipole is the whole cell's, and is positive where its positive end is on top. Numbers differ from state to state. Positions are those of the reacting atom, its ligands and their bonded neighbours, or of the atoms around a vacancy, with the vacuum along +z.", "each": [{"state": "the starting surface", "formula": "Mn₂₄Cl₄₈", "bonded_neighbours_Å": {"Mn10": "Cl62 2.41, Cl61 2.41, Cl28 2.46, Cl59 2.59, Cl60 2.59"}, "bonds_that_tie_it_to_the_surface_Å": {"Mn10": [2.41, 2.41, 2.46, 2.59, 2.59]}, "bader_charges_e": {"Mn10": 1.41}, "moments_muB": {"cell": 120.0, "Mn10": 4.63, "sizes on the other Mn": "4.61 to 4.63"}, "gap_eV": {"r²SCAN+rVV10": 2.5, "HSE06-D3(BJ)": 4.2}, "band_edges_from_the_vacuum_eV": {"r²SCAN+rVV10": {"highest_filled": -6.2, "lowest_empty": -3.71}, "HSE06-D3(BJ)": {"highest_filled": -7.09, "lowest_empty": -2.89}}, "dipole_e_Å": 0.0, "positions_Å": "Mn10 12.88 0.41 13.81; Cl28 13.06 0.14 11.37; Cl59 15.41 -0.12 13.95; Cl60 12.34 -2.12 13.95; Cl61 13.61 2.65 14.31; Cl62 10.54 0.65 14.31"}, {"state": "the surface with 1 HCOO on its Mn atom and 1 Cl fewer", "formula": "Mn₂₄CHO₂Cl₄₇", "other_starts_relaxed_by_dft_lie_higher_by_eV": [0.0, 0.15, 0.16], "bonded_neighbours_Å": {"Mn10": "O74 2.09, Cl60 2.38, Cl61 2.44, Cl28 2.50, Cl59 2.69"}, "bonds_that_tie_it_to_the_surface_Å": {"Mn10": [2.38, 2.44, 2.5, 2.69]}, "ligands'_bonds_to_metal_atoms_Å": ["HCOO: O72–Mn15 2.24, O72–Mn24 2.14, O74–Mn10 2.09"], "rise_from_its_starting_place_Å": 0.27, "bader_charges_e": {"Mn10": 1.45, "O72": -1.34, "O74": -1.25, "sum over the ligands": -0.79}, "moments_muB": {"cell": 120.0, "Mn10": 4.62, "sizes on the other Mn": "4.60 to 4.63"}, "gap_eV": {"r²SCAN+rVV10": 2.48, "HSE06-D3(BJ)": 4.22}, "band_edges_from_the_vacuum_eV": {"r²SCAN+rVV10": {"highest_filled": -6.15, "lowest_empty": -3.66}, "HSE06-D3(BJ)": {"highest_filled": -7.06, "lowest_empty": -2.84}}, "dipole_e_Å": 0.03, "positions_Å": "Mn10 13.03 0.44 14.08; Mn15 9.77 -1.63 13.68; Mn24 12.44 -2.35 11.50; Cl28 13.07 0.11 11.60; Cl59 15.67 -0.03 13.97; Cl60 13.71 2.69 14.45; Cl61 10.60 0.50 14.36; O72 11.89 -2.35 13.57; C73 12.59 -2.36 14.65; O74 13.16 -1.37 15.11; H75 12.65 -3.31 15.19"}, {"state": "HCOOH", "formula": "CH₂O₂", "bonded_neighbours_Å": {"H1": "O2 0.97"}, "bader_charges_e": {"H1": 0.59, "O4": -1.21}}, {"state": "HCl", "formula": "HCl", "bonded_neighbours_Å": {"H1": "Cl2 1.28"}, "bader_charges_e": {"H1": 0.29, "Cl2": -0.29}}, {"state": "the surface without its Mn atom and 2 Cl", "formula": "Mn₂₃Cl₄₆", "bonded_neighbours_Å": {"Cl27": "Mn22 2.41, Mn23 2.41", "Cl58": "Mn21 2.30, Mn22 2.53", "Cl59": "Mn14 2.30, Mn23 2.53", "Mn22": "Cl27 2.41, Cl58 2.53, Cl52 2.53, Cl57 2.61, Cl48 2.61, Cl46 2.66", "Mn23": "Cl27 2.41, Cl59 2.53, Cl52 2.53, Cl44 2.61, Cl55 2.61, Cl50 2.66", "Mn21": "Cl58 2.30, Cl63 2.35, Cl57 2.43, Cl56 2.44", "Mn14": "Cl59 2.30, Cl60 2.35, Cl44 2.43, Cl45 2.44"}, "moments_muB": {"cell": 115.0, "sizes on the other Mn": "4.60 to 4.63"}, "gap_eV": {"r²SCAN+rVV10": 2.47, "HSE06-D3(BJ)": 4.17}, "dipole_e_Å": 0.17, "positions_Å": "Mn14 9.83 -2.12 13.86; Mn21 16.43 2.19 13.86; Mn22 15.44 -0.28 11.58; Mn23 12.49 -2.21 11.58; Cl27 13.07 0.13 11.41; Cl58 15.49 0.10 14.08; Cl59 12.12 -2.10 14.08"}, {"state": "MnCl(HCOO)", "formula": "MnCHO₂Cl", "bonded_neighbours_Å": {"Mn1": "O3 2.08, O5 2.09, Cl2 2.17, C4 2.39"}, "bader_charges_e": {"Mn1": 1.4, "Cl2": -0.67, "O3": -1.25, "O5": -1.25}, "moments_muB": {"molecule": 5.0, "Mn1": 4.71, "Cl2": 0.13}, "homo_lumo_gap_eV": {"r²SCAN+rVV10": 3.22, "HSE06-D3(BJ)": 4.79}, "positions_Å": "Mn1 8.36 9.03 8.21; Cl2 9.59 10.80 8.48; O3 7.85 7.38 7.03; C4 7.00 7.07 7.92; O5 6.87 7.78 8.96; H6 6.39 6.18 7.79"}, {"state": "MnCl₂", "formula": "MnCl₂", "bonded_neighbours_Å": {"Mn1": "Cl2 2.16, Cl3 2.16"}, "bader_charges_e": {"Mn1": 1.31, "Cl3": -0.66}, "moments_muB": {"molecule": 5.0, "Mn1": 4.75, "Cl2": 0.13, "Cl3": 0.13}}]}, "run_times": ["r²SCAN+rVV10 relaxation in our DFT code, with the learned potential PET-MAD choosing the steps, 7 runs (69 to 75 atoms): 179 to 406 s each on 16 vCPUs (AMD EPYC, Intel Xeon).", "r²SCAN+rVV10 single point in our DFT code, with a search for lower electronic states, 7 runs (69 to 75 atoms): 123 to 293 s each on 16 vCPUs (AMD EPYC, Intel Xeon).", "search for low forms with the learned potential PET-MAD and D3(BJ), 5 runs (69 to 75 atoms): 584 to 1,474 s each on 16 vCPUs (AMD EPYC, Intel Xeon).", "search for low forms with the learned potential PET-MAD and D3(BJ) (72 atoms): 858 s on 32 vCPUs (AMD EPYC).", "rev-vdW-DF2 single point in our DFT code, with a search for lower electronic states, 4 runs (69 to 75 atoms): 45 to 66 s each on 16 vCPUs (AMD EPYC).", "RPBE single point in our DFT code, with a search for lower electronic states, 4 runs (69 to 75 atoms): 33 to 73 s each on 16 vCPUs (AMD EPYC).", "HSE06-D3(BJ) single point in our DFT code, with a search for lower electronic states, 3 runs (69 to 72 atoms): 20 to 24 s each on one H200.", "ωB97M-V single point in our DFT code, with a search for lower electronic states, 2 runs (69 to 72 atoms): 53 to 66 s each on one H200.", "anneals by molecular dynamics, and relaxations with a learned potential, and not DFT, 3 runs (69 to 75 atoms): 45 to 120 s each on one shared H100.", "HSE06-D3(BJ) single point in our DFT code, with a search for lower electronic states (75 atoms): 921 s on 16 vCPUs (Intel Xeon 6975P-C).", "a run of our DFT code that needed more memory (75 atoms): 1,106 s on 16 vCPUs (Intel Xeon 6975P-C).", "ωB97M-V single point in our DFT code, with a search for lower electronic states (75 atoms): 1,843 s on 32 vCPUs (Intel Xeon).", "search for a molecule's low forms with the learned potential OrbMol-v2, 4 runs (2 to 6 atoms): 9 to 31 s each on 8 vCPUs (AMD EPYC, Intel Xeon).", "r²SCAN+rVV10 relaxation of a molecule in our DFT code, with the learned potential OrbMol-v2 choosing the steps, 4 runs (2 to 6 atoms): 13 to 84 s each on 16 vCPUs (AMD EPYC).", "r²SCAN+rVV10 single point of a molecule in our DFT code, with a search for lower electronic states, 3 runs (2 to 5 atoms): 37 to 61 s each on 8 vCPUs (AMD EPYC).", "rev-vdW-DF2 single point of a molecule in our DFT code, with a search for lower electronic states, 3 runs (2 to 5 atoms): 21 to 35 s each on 8 vCPUs (AMD EPYC).", "RPBE single point of a molecule in our DFT code, with a search for lower electronic states, 3 runs (2 to 5 atoms): 9 to 20 s each on 8 vCPUs (AMD EPYC).", "HSE06-D3(BJ) single point of a molecule in our DFT code, with a search for lower electronic states, 2 runs (2 to 5 atoms): 17 to 28 s each on 8 vCPUs (AMD EPYC).", "ωB97M-V single point of a molecule in our DFT code, with a search for lower electronic states, 2 runs (2 to 5 atoms): 60 to 72 s each on 8 vCPUs (AMD EPYC).", "ωB97M-V single point in our DFT code, with a search for lower electronic states (69 atoms): 72 s on one H100.", "r²SCAN+rVV10 single point of a molecule in our DFT code, with a search for lower electronic states (6 atoms): 81 s on 16 vCPUs (Intel Xeon).", "rev-vdW-DF2 single point of a molecule in our DFT code, with a search for lower electronic states (6 atoms): 52 s on 16 vCPUs (Intel Xeon 6975P-C).", "RPBE single point of a molecule in our DFT code, with a search for lower electronic states (6 atoms): 30 s on 16 vCPUs (Intel Xeon).", "HSE06-D3(BJ) single point of a molecule in our DFT code, with a search for lower electronic states (6 atoms): 42 s on 16 vCPUs (AMD EPYC).", "ωB97M-V single point of a molecule in our DFT code, with a search for lower electronic states (6 atoms): 108 s on 16 vCPUs (AMD EPYC).", "HSE06-D3(BJ) single point of a molecule in our DFT code, with a search for lower electronic states (3 atoms): 15 s on one H200.", "ωB97M-V single point of a molecule in our DFT code, with a search for lower electronic states (3 atoms): 23 s on one H200.", "r²SCAN+rVV10 single point of the bulk crystal in our DFT code, with a search for lower electronic states (3 atoms): 7 s on 16 vCPUs (AMD EPYC).", "rev-vdW-DF2 single point of the bulk crystal in our DFT code, with a search for lower electronic states (3 atoms): 6 s on 16 vCPUs (AMD EPYC).", "RPBE single point of the bulk crystal in our DFT code, with a search for lower electronic states (3 atoms): 6 s on 16 vCPUs (AMD EPYC).", "HSE06-D3(BJ) single point of the bulk crystal in our DFT code, with a search for lower electronic states (3 atoms): 14 s on one H100.", "ωB97M-V single point of the bulk crystal in our DFT code, with a search for lower electronic states (3 atoms): 23 s on one H200."]}